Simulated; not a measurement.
{"material": "amorphous SiO₂/largely crystalline HfO₂ with an oxide layer of 50% Sc and 50% Ta, at 10.9×10¹⁴ cations/cm²", "family": "thinner and thicker dipole layers between amorphous silica and largely crystalline hafnia", "design": {"dopant": "Ta", "codopant": "Sc", "share": 50, "cations": 12}, "added_cations_1e14_per_cm2": {"Sc": 5.44, "Ta": 5.44}, "method": "Learned potentials made this structure. NEP89 quenched the two films, and PET-MAD relaxed them, and then, with every mass set to 25 u, melted the middle of the stack at 5000 K, held it at 3200 K for 4.5 ps, cooled it to 1400 K in 9 ps and then to 100 K, and relaxed it. r²SCAN at 500 eV (PAW, Γ point, dipole correction) then relaxed it for up to 12 steps, towards 0.12 eV/Å. Atoms tagged 0 stayed where the potentials put them, and those tagged 2 moved as one body. The undoped stacks' and crystalline oxides' values were calculated beforehand in the DFT code, with the same PAW files. A threshold shift is the vacuum step of a blank, which is the same stack with a layer of HfO₂, less this stack's. The blank's layer has as many cations as this one. What HSE06 adds to the blank is taken from a blank with eight. No cell was tested for whether bonds still join the silica to the hafnia.", "check_against_measurements": "At this dose the method failed its check. With La, Al and Y, mean shifts from the blank were 0.37 V off, where predicting no shift gives 0.29, though the three came out in the measured order. From the stack with no layer, which wasn't the check's zero, they were 0.20 V off. The measured values were interpolated or scaled from other doses, and the other elements and quantities are unchecked at this one. Measured with Sc alone, in other stacks: −0.05 V for a whole film of its oxide, with fixed charge taken out (Adachi et al., ECS Transactions 11(4), 157, 2007). Measured with Ta alone, in other stacks: about +0.1 V from a cap of unknown dose (Sato et al., VLSI Symposium 2008).", "limits": "There is no silicon channel, gate metal or fixed charge, and the layer was put at the interface by hand. The potentials have no explicit long-range electrostatics. PET-MAD's energies favour large dipoles more than r²SCAN's do, so it probably exaggerates differences between layers. The slab's free faces can set its gap. The melt's height is fixed by an assumed volume for each oxide, which the added thickness mostly repeats.", "note": "This is one small glass. Its step scatters from glass to glass by 0.6 to 1.2 V, depending on the layer, so only the mean of many is a prediction. A state's shares are as the DFT code divides it among the atoms, and another division would give other shares.", "zero_of_the_shifts": "The blank only adds HfO₂ to HfO₂, which should shift nothing, yet its vacuum step lies 0.41 ± 0.05 V from that of the stack with no layer, for an unknown cause. So the zero of these shifts is unsure by about that much, and those from the blank were mostly more negative than the measured ones. This layer's mean shift is negative from the blank and positive from the stack with no layer, so the calculation doesn't show which way it moves a threshold.", "threshold_shift_of_all_cells_V": {"mean": -0.111, "standard_error": 0.075, "cells": 128, "mean_from_the_stack_with_no_layer": 0.299}, "r2SCAN": {"vacuum_step_hafnia_less_silica_eV": -1.63, "slab_gap_eV": 4.449, "highest_filled_state_shares": {"O": 0.95, "Si": 0.0, "Hf": 0.03, "Ta": 0.01, "Sc": 0.01}, "lowest_empty_state_shares": {"O": 0.34, "Si": 0.0, "Hf": 0.16, "Ta": 0.4, "Sc": 0.1}, "threshold_shift_V": -0.353, "largest_force_left_eV_per_angstrom": 0.105, "dopants": {"Sc": {"effective_coordination_number": 5.46, "oxygen_bond_angstrom": 2.101, "share_of_its_oxygens_on_Si": 0.08, "share_of_its_oxygens_on_Hf": 0.67}, "Ta": {"effective_coordination_number": 5.03, "oxygen_bond_angstrom": 1.933, "share_of_its_oxygens_on_Si": 0.28, "share_of_its_oxygens_on_Hf": 0.48}}, "Si_O_Si_bridges": 43, "oxygens_on_one_Si": 10, "O_O_bonds": 0}, "structure_from_the_learned_potentials": {"cell_angstrom": [10.5, 10.5, 31.0], "elements": "O Si O O O O O O O O O O O Si Si Si O O Si Si O O O O Si Si O Si Si O Si O Si O O O O Si O Si Si O O O Si O O O O O Si O O O O O O O Si O Si O Si O O Si Si Si Si O O O Hf O O Hf Hf O O O O O O O O O O O O Hf O O O Hf O Hf O O O O O O Hf O Hf O O Hf Hf Hf O O Hf O O O Hf Hf O O O O Hf O Hf Hf O Hf O Hf O Hf O O Hf Hf O O O Hf O O O Hf O O Ta O O O O Ta Sc Ta Sc Sc O Sc O O O O O O O O O O O Ta Ta O Sc O Ta O O O Sc O", "tags": "011001110001000011001101111100011001001110000010100101100001111000110011111211222221112122211112112122211122112122221122112121221122211222111212111111111111111111111111111111111111", "positions_angstrom": [[9.02, 7.674, 6.251], [10.058, 8.256, 11.471], [3.236, 6.611, 11.034], [6.569, 7.898, 8.861], [5.704, 0.952, 7.902], [3.363, 9.443, 12.775], [4.905, 4.771, 12.733], [2.585, 1.92, 9.562], [7.184, 9.766, 6.313], [5.627, 4.313, 5.685], [6.888, 3.154, 7.569], [1.169, 3.055, 11.528], [9.786, 10.264, 6.21], [10.114, 6.482, 6.589], [3.222, 9.884, 6.531], [6.782, 3.162, 5.941], [9.91, 7.136, 12.609], [9.824, 6.202, 15.077], [4.653, 4.762, 6.95], [9.652, 3.538, 6.225], [5.616, 5.888, 10.498], [0.809, 7.924, 10.503], [3.261, 10.345, 8.083], [5.856, 2.323, 9.955], [4.311, 5.384, 11.305], [1.873, 6.766, 10.121], [2.209, 10.13, 10.554], [9.369, 5.944, 13.535], [9.175, 4.836, 8.847], [6.327, 1.685, 5.451], [5.993, 0.391, 6.379], [7.192, 10.377, 10.177], [3.405, 0.025, 11.593], [0.166, 2.249, 6.084], [3.303, 5.57, 6.526], [10.09, 4.648, 12.82], [5.41, 5.811, 7.916], [2.508, 6.942, 6.943], [8.546, 9.671, 14.0], [6.118, 0.93, 10.834], [7.704, 8.96, 9.555], [2.224, 7.022, 8.536], [3.272, 8.268, 6.451], [9.987, 6.098, 8.181], [8.67, 9.215, 6.741], [1.891, 0.118, 5.91], [8.624, 8.264, 10.702], [4.352, 3.371, 7.787], [4.793, 10.475, 10.795], [10.084, 5.055, 5.779], [0.534, 0.724, 6.613], [9.514, 4.154, 10.278], [1.067, 7.062, 6.232], [3.288, 1.627, 12.07], [6.348, 1.55, 12.299], [8.748, 9.251, 8.363], [8.274, 3.358, 5.37], [9.363, 3.619, 7.809], [5.638, 2.512, 8.376], [3.566, 4.019, 10.774], [10.176, 9.802, 13.866], [4.955, 7.195, 13.253], [0.206, 4.342, 11.341], [4.597, 10.316, 5.811], [0.81, 0.624, 8.243], [6.348, 6.304, 9.116], [2.645, 2.706, 10.965], [4.484, 8.677, 13.673], [2.168, 0.381, 9.132], [7.698, 5.417, 9.111], [10.433, 9.618, 12.271], [1.106, 5.414, 10.541], [0.349, 7.755, 19.936], [7.194, 3.557, 21.962], [7.064, 8.961, 21.999], [1.954, 0.807, 25.198], [1.905, 10.369, 21.503], [7.158, 6.642, 18.634], [3.703, 7.205, 25.63], [3.703, 10.012, 25.57], [7.202, 10.014, 25.578], [7.205, 1.956, 25.628], [3.703, 4.763, 25.575], [7.23, 0.907, 21.592], [8.915, 3.555, 19.955], [5.532, 3.649, 19.883], [8.943, 4.81, 23.622], [1.819, 8.489, 16.971], [8.952, 7.531, 23.814], [8.952, 0.809, 25.2], [5.452, 10.058, 23.617], [1.75, 1.094, 19.719], [1.909, 3.532, 19.986], [5.369, 10.454, 21.572], [0.378, 8.876, 21.892], [1.954, 6.057, 25.202], [10.5, 6.02, 21.074], [2.352, 6.552, 20.421], [8.942, 10.058, 23.616], [8.442, 0.874, 16.018], [7.201, 4.765, 25.584], [5.452, 4.809, 23.621], [5.454, 0.808, 25.202], [5.066, 6.668, 20.839], [5.579, 4.803, 21.471], [0.006, 9.501, 18.843], [3.703, 1.953, 25.628], [0.204, 3.394, 24.102], [3.543, 2.211, 19.447], [1.83, 4.837, 21.44], [1.951, 4.805, 23.62], [1.833, 6.003, 16.193], [3.705, 8.643, 24.099], [1.954, 2.279, 23.811], [5.453, 7.53, 23.817], [1.951, 10.054, 23.615], [3.418, 7.289, 16.468], [8.958, 4.837, 21.5], [0.201, 10.013, 25.568], [0.204, 7.205, 25.628], [3.684, 8.9, 21.929], [8.934, 8.298, 20.458], [0.204, 8.642, 24.098], [5.302, 9.152, 19.968], [7.203, 3.399, 24.105], [8.97, 10.139, 21.47], [7.205, 7.207, 25.631], [3.704, 3.394, 24.102], [0.195, 3.612, 21.99], [7.328, 7.849, 17.153], [0.205, 1.954, 25.627], [8.952, 6.06, 25.205], [5.456, 2.281, 23.816], [5.404, 1.199, 19.898], [7.004, 7.739, 20.288], [5.454, 6.058, 25.206], [8.953, 2.282, 23.814], [0.202, 4.764, 25.573], [6.31, 4.009, 14.824], [7.215, 2.312, 20.074], [3.702, 4.105, 21.944], [1.953, 7.528, 23.813], [2.193, 9.042, 19.844], [7.203, 8.648, 24.102], [7.35, 9.35, 18.623], [6.956, 1.776, 18.031], [2.924, 4.096, 16.03], [3.431, 3.407, 17.668], [6.112, 1.516, 14.98], [9.007, 3.358, 15.867], [7.734, 5.886, 13.45], [0.262, 7.384, 16.326], [9.017, 10.446, 17.967], [7.018, 10.376, 14.853], [5.646, 0.07, 18.237], [7.22, 2.672, 16.232], [3.684, 0.644, 18.079], [5.243, 2.755, 13.517], [4.219, 5.562, 15.61], [0.041, 6.837, 18.149], [0.28, 1.098, 17.279], [3.687, 3.025, 14.774], [4.157, 7.585, 18.287], [7.391, 6.058, 21.39], [6.418, 6.906, 15.661], [9.113, 8.472, 16.693], [8.956, 0.963, 19.776], [0.074, 0.858, 14.247], [6.3, 9.563, 16.379], [5.99, 5.799, 14.22], [3.743, 7.836, 20.139], [1.208, 3.261, 15.69], [0.136, 2.299, 20.305], [3.894, 8.626, 15.161], [10.301, 2.032, 15.72], [3.591, 1.038, 21.535], [5.822, 9.59, 13.631], [0.407, 8.734, 14.821], [1.741, 10.262, 18.104], [0.137, 0.895, 21.745]]}, "structure_after_r2SCAN": {"cell_angstrom": [10.5, 10.5, 31.0], "elements": "O Si O O O O O O O O O O O Si Si Si O O Si Si O O O O Si Si O Si Si O Si O Si O O O O Si O Si Si O O O Si O O O O O Si O O O O O O O Si O Si O Si O O Si Si Si Si O O O Hf O O Hf Hf O O O O O O O O O O O O Hf O O O Hf O Hf O O O O O O Hf O Hf O O Hf Hf Hf O O Hf O O O Hf Hf O O O O Hf O Hf Hf O Hf O Hf O Hf O O Hf Hf O O O Hf O O O Hf O O Ta O O O O Ta Sc Ta Sc Sc O Sc O O O O O O O O O O O Ta Ta O Sc O Ta O O O Sc O", "tags": "011001110001000011001101111100011001001110000010100101100001111000110011111211222221112122211112112122211122112122221122112121221122211222111212111111111111111111111111111111111111", "positions_angstrom": [[9.02, 7.674, 6.251], [10.036, 8.282, 11.412], [3.197, 6.65, 11.016], [6.569, 7.898, 8.861], [5.704, 0.952, 7.902], [3.294, 9.499, 12.748], [4.831, 4.803, 12.673], [2.583, 1.928, 9.54], [7.184, 9.766, 6.313], [5.627, 4.313, 5.685], [6.888, 3.154, 7.569], [1.175, 3.088, 11.52], [9.786, 10.264, 6.21], [10.114, 6.482, 6.589], [3.222, 9.884, 6.531], [6.782, 3.162, 5.941], [9.923, 7.161, 12.549], [9.715, 6.324, 15.011], [4.653, 4.762, 6.95], [9.652, 3.538, 6.225], [5.595, 5.915, 10.485], [0.782, 7.963, 10.434], [3.261, 10.345, 8.083], [5.863, 2.322, 9.965], [4.268, 5.424, 11.253], [1.839, 6.79, 10.104], [2.201, 10.153, 10.554], [9.318, 5.994, 13.469], [9.175, 4.836, 8.847], [6.327, 1.685, 5.451], [5.993, 0.391, 6.379], [7.2, 10.383, 10.166], [3.402, 0.07, 11.568], [0.166, 2.249, 6.084], [3.303, 5.57, 6.526], [10.063, 4.674, 12.819], [5.41, 5.811, 7.916], [2.508, 6.942, 6.943], [8.487, 9.789, 13.857], [6.14, 0.927, 10.841], [7.69, 8.96, 9.541], [2.224, 7.022, 8.536], [3.272, 8.268, 6.451], [9.987, 6.098, 8.181], [8.67, 9.215, 6.741], [1.891, 0.118, 5.91], [8.589, 8.24, 10.68], [4.352, 3.371, 7.787], [4.797, 10.494, 10.79], [10.084, 5.055, 5.779], [0.534, 0.724, 6.613], [9.505, 4.146, 10.276], [1.067, 7.062, 6.232], [3.315, 1.684, 12.032], [6.405, 1.499, 12.333], [8.748, 9.251, 8.363], [8.274, 3.358, 5.37], [9.363, 3.619, 7.809], [5.638, 2.512, 8.376], [3.539, 4.062, 10.686], [10.11, 9.927, 13.728], [4.882, 7.236, 13.134], [0.187, 4.361, 11.343], [4.597, 10.316, 5.811], [0.81, 0.624, 8.243], [6.348, 6.304, 9.116], [2.638, 2.746, 10.922], [4.442, 8.716, 13.585], [2.168, 0.381, 9.132], [7.698, 5.417, 9.111], [10.39, 9.68, 12.148], [1.066, 5.451, 10.549], [0.23, 7.961, 19.784], [7.056, 3.772, 21.788], [6.921, 9.184, 21.818], [1.82, 1.065, 25.03], [1.783, 10.593, 21.319], [7.056, 6.844, 18.455], [3.57, 7.464, 25.461], [3.569, 10.271, 25.402], [7.068, 10.273, 25.41], [7.071, 2.214, 25.46], [3.57, 5.022, 25.407], [7.118, 1.126, 21.433], [8.785, 3.755, 19.784], [5.35, 3.814, 19.736], [8.81, 5.068, 23.454], [1.753, 8.632, 16.832], [8.819, 7.789, 23.646], [8.819, 1.067, 25.032], [5.318, 10.316, 23.448], [1.625, 1.29, 19.537], [1.809, 3.729, 19.839], [5.264, 10.652, 21.388], [0.252, 9.114, 21.73], [1.82, 6.316, 25.034], [10.36, 6.226, 20.902], [2.215, 6.768, 20.299], [8.809, 10.317, 23.448], [8.346, 1.058, 15.802], [7.068, 5.024, 25.415], [5.319, 5.068, 23.453], [5.321, 1.066, 25.033], [4.94, 6.871, 20.705], [5.44, 5.005, 21.303], [-0.106, 9.718, 18.702], [3.57, 2.212, 25.46], [0.071, 3.652, 23.934], [3.446, 2.39, 19.304], [1.696, 5.044, 21.274], [1.818, 5.064, 23.451], [1.748, 6.129, 16.05], [3.572, 8.902, 23.931], [1.821, 2.537, 23.642], [5.32, 7.789, 23.648], [1.817, 10.312, 23.447], [3.329, 7.39, 16.369], [8.828, 5.043, 21.323], [0.068, 10.271, 25.399], [0.071, 7.464, 25.46], [3.562, 9.131, 21.767], [8.811, 8.506, 20.301], [0.07, 8.901, 23.93], [5.172, 9.348, 19.783], [7.07, 3.657, 23.937], [8.857, 10.354, 21.29], [7.071, 7.465, 25.462], [3.571, 3.653, 23.934], [0.061, 3.831, 21.818], [7.286, 8.034, 16.965], [0.072, 2.212, 25.459], [8.819, 6.318, 25.037], [5.322, 2.539, 23.648], [5.317, 1.365, 19.712], [6.882, 7.942, 20.097], [5.321, 6.317, 25.038], [8.82, 2.541, 23.646], [0.069, 5.022, 25.405], [6.228, 4.089, 14.704], [7.097, 2.507, 19.914], [3.567, 4.321, 21.806], [1.82, 7.786, 23.644], [2.079, 9.247, 19.676], [7.07, 8.906, 23.934], [7.237, 9.537, 18.442], [6.872, 1.939, 17.872], [2.832, 4.23, 15.876], [3.317, 3.563, 17.521], [5.926, 1.633, 14.942], [8.928, 3.531, 15.675], [7.69, 5.923, 13.322], [0.191, 7.537, 16.194], [8.911, 10.647, 17.79], [6.92, 10.555, 14.603], [5.551, 0.261, 18.023], [7.153, 2.818, 16.079], [3.579, 0.81, 17.936], [5.149, 2.808, 13.437], [4.153, 5.686, 15.473], [-0.044, 7.016, 18.026], [0.164, 1.278, 17.105], [3.587, 3.133, 14.638], [4.053, 7.702, 18.172], [7.266, 6.254, 21.181], [6.427, 6.992, 15.515], [9.08, 8.67, 16.576], [8.832, 1.159, 19.608], [0.015, 0.983, 14.077], [6.283, 9.715, 16.152], [5.942, 5.877, 14.114], [3.621, 8.036, 20.0], [1.118, 3.409, 15.525], [0.018, 2.51, 20.11], [3.912, 8.697, 15.093], [10.202, 2.189, 15.525], [3.478, 1.261, 21.335], [5.773, 9.614, 13.458], [0.343, 8.858, 14.683], [1.637, 10.455, 17.93], [0.018, 1.123, 21.568]]}, "run_times": ["melt and quench of 2 cells with the learned potential PET-MAD, 64 runs (180 atoms): 2,666 to 7,675 s each on 4 vCPUs (AMD EPYC, Intel Xeon).", "r²SCAN relaxation, 128 runs (180 atoms): 144 to 955 s each on 16 vCPUs (AMD EPYC, Intel Xeon).", "HSE06 single point, 4 runs (180 atoms): 532 to 933 s each on 16 vCPUs (AMD EPYC)."]}